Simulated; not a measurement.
{"material": "ZrCu₅ on Si(001)", "family": "metallic compounds on silicon and germanium", "design": {"semiconductor": "Si", "face": "(001)", "contact": "ZrCu5"}, "name": "ZrCu₅ on Si(001)", "semiconductor": "Si", "semiconductor_face": "(001)", "contact": "ZrCu5", "contact_structure": "relaxed from COD 1524372", "contact_space_group": "F-43m", "spin": "none, so any magnetic order is left out", "terminating_element": null, "segregated_element": null, "method": "Periodic cells of alternating semiconductor and contact, each with two interfaces and its own orientation of the contact, which takes the strain. The learned potential PET-MAD chose each cell's endings and arrangement. Our DFT code then relaxed all but the semiconductor's middle in r²SCAN (PAW, 480 eV). A barrier joins r²SCAN's Fermi level to the bulk's HSE06 band edges through the electrostatic potential in that middle, with spin–orbit coupling in the valence edge. It and the interface energy are means of the cell's two interfaces. The interface energy is against the bulk semiconductor and the strained contact, whose strain energy is the learned potential's, at the chemical potentials given, which are in the middle of any range that is left free, and against the pure element for any added atoms. That with no reservoir has each cell at the potentials that favour it least, of those that the two crystals allow. A relaxation has settled once its forces are under 0.12 eV/Å and the next step promises under 0.03 eV, or once they are under 0.35 eV/Å and two steps have gained under 0.03 eV.", "check_against_measurements": {"summary": "This method failed its comparison with measurements on such contacts. Against published barriers of 12 compound contacts on Si and Ge, half of them sputtered nitrides and most with one reading, it was 0.30 eV off (root mean square). The difference between two contacts was 0.36 eV off, which is worse than the 0.26 eV of predicting none, and had the right sign in only 7 of 18 pairs that differ by 0.2 eV or more. Three of the nitrides, including the worst miss, had an amorphous layer at the interface, which the calculation lacks, but it fails without them too. SiGe and interface energies are unchecked. So these values are this method's, and aren't known to be a real contact's.", "properties": {}}, "notes": ["every interface is clean and at 0 K; the search lets the outer 3 to 4 Å of each crystal mix, which for a reactive metal can take up most or all of the contact, as that may be only 11 Å thick", "the search is short and can miss the lowest arrangement, and the barriers have no image lowering or band bending", "the k-mesh is shifted to leave out the zone's centre, so states at a band's very edge aren't sampled; a negative barrier means that the Fermi level lies in the band, and its size is rough", "VASP supplied the band edges' small steps from the k-mesh to the true extrema, and the spin–orbit shift"], "caution": "Some of these results are doubtful; see the notes after them.", "electron_barrier_eV": 0.26, "hole_barrier_eV": 0.86, "hse06_band_gap_eV": 1.12, "interface_energy_J_per_m2": 0.42, "interface_energy_with_no_reservoir_J_per_m2": 0.64, "values_are": "means over the cells", "cells_without_a_result": 0, "barrier_standard_error_eV": 0.14, "barrier_standard_error_is": "from the 0.14 eV by which such a contact's cells usually scatter", "chemical_potentials_against_the_elements_eV": {"Si": 0.0, "Zr": -0.41, "Cu": -0.08}, "cells": [{"contact_face": "(100)", "contact_strains_percent": [0.8, 0.8], "area_angstrom2": 118.4, "formula": "Cu101Si128Zr28", "electron_barrier_eV": 0.26, "hole_barrier_eV": 0.86, "interface_energy_J_per_m2": 0.42, "rough_electron_barriers_at_the_semiconductors_upper_and_lower_faces_from_the_field_in_its_middle_eV": [0.36, 0.15], "depth_of_the_deepest_atom_whose_bonding_differs_from_the_bulks_angstrom": 4.2, "k_mesh": [4, 4, 1], "largest_force_eV_per_angstrom": 0.048, "relaxation_settled": true, "thickest_mixed_layer_angstrom": 3.0, "contact_atoms": 129, "contact_atoms_over_3.6_angstrom_from_the_semiconductors": 75, "structure_from_the_learned_potential": {"lattice_angstrom": [[7.693, 7.693, 0.0], [-7.693, 7.693, 0.0], [2.666, 0.438, 36.304]], "species": ["Cu", "Cu", "Cu", "Cu", "Cu", "Cu", "Cu", "Cu", "Cu", "Cu", "Cu", "Cu", "Cu", "Cu", "Cu", "Cu", "Cu", "Cu", "Si", "Cu", "Cu", "Si", "Cu", "Cu", "Cu", "Cu", "Cu", "Zr", "Zr", "Zr", "Zr", "Zr", "Si", "Si", "Si", "Si", "Si", "Si", "Cu", "Si", "Zr", "Si", "Si", "Si", "Si", "Si", "Si", "Si", "Si", "Si", "Si", "Si", "Si", "Si", "Si", "Si", "Si", "Si", "Si", "Si", "Si", "Si", "Si", "Si", "Si", "Si", "Si", "Si", "Si", "Si", "Si", "Si", "Si", "Si", "Si", "Si", "Si", "Si", "Si", "Si", "Si", "Si", "Si", "Si", "Si", "Si", "Si", "Si", "Si", "Si", "Si", "Si", "Si", "Si", "Si", "Si", "Si", "Si", "Si", "Si", "Si", "Si", "Si", "Si", "Si", "Si", "Si", "Si", "Si", "Si", "Si", "Si", "Si", "Si", "Si", "Si", "Si", "Si", "Si", "Si", "Si", "Si", "Si", "Si", "Si", "Si", "Si", "Si", "Si", "Si", "Si", "Si", "Si", "Si", "Si", "Si", "Si", "Si", "Si", "Si", "Si", "Si", "Si", "Si", "Si", "Si", "Si", "Si", "Si", "Si", "Si", "Si", "Zr", "Zr", "Cu", "Si", "Si", "Si", "Si", "Si", "Cu", "Zr", "Cu", "Zr", "Zr", "Zr", "Si", "Cu", "Zr", "Cu", "Si", "Cu", "Cu", "Si", "Cu", "Cu", "Cu", "Cu", "Cu", "Cu", "Cu", "Cu", "Cu", "Cu", "Cu", "Cu", "Cu", "Cu", "Cu", "Cu", "Cu", "Cu", "Zr", "Zr", "Zr", "Zr", "Zr", "Cu", "Cu", "Cu", "Cu", "Cu", "Cu", "Cu", "Cu", "Cu", "Cu", "Cu", "Cu", "Cu", "Cu", "Cu", "Cu", "Cu", "Cu", "Cu", "Cu", "Cu", "Cu", "Cu", "Cu", "Cu", "Zr", "Zr", "Zr", "Zr", "Zr", "Cu", "Cu", "Cu", "Cu", "Cu", "Cu", "Cu", "Cu", "Cu", "Cu", "Cu", "Cu", "Cu", "Cu", "Cu", "Cu", "Cu", "Cu", "Cu", "Cu", "Cu", "Cu", "Cu", "Cu", "Cu", "Zr", "Zr", "Zr", "Zr", "Zr"], "cartesian_positions_angstrom": [[-3.894, 10.337, -13.82], [-0.735, 4.084, -13.905], [-3.004, 4.85, -13.835], [0.062, 14.02, -13.515], [3.071, 8.101, -13.666], [-1.599, 9.574, -13.648], [5.443, 7.373, -13.67], [1.599, 3.52, -13.645], [0.694, 8.688, -13.674], [-5.321, 5.622, -13.715], [0.477, 11.266, -13.436], [-5.822, 8.497, -13.271], [-1.31, 6.875, -13.208], [5.216, 9.99, -13.27], [3.251, 5.53, -12.947], [0.385, 5.331, -12.259], [-0.036, 2.42, -12.245], [-3.457, 8.7, -12.156], [3.612, 11.372, -12.098], [-3.595, 6.317, -12.079], [-2.106, 13.584, -11.767], [-0.926, 11.498, -11.733], [7.088, 7.854, -11.794], [1.814, 9.892, -11.837], [1.732, 7.303, -11.67], [-3.288, 11.39, -11.649], [1.534, 12.423, -11.55], [4.299, 8.549, -11.182], [-0.796, 8.754, -11.118], [-1.727, 3.999, -10.824], [-5.668, 7.665, -10.738], [1.8, 3.813, -10.695], [3.611, 5.926, -10.483], [-0.089, 13.659, -10.376], [-3.962, 5.482, -10.025], [0.022, 6.151, -10.159], [-0.133, 1.772, -10.063], [-3.786, 9.676, -10.114], [3.189, 10.785, -9.72], [1.791, 8.828, -9.711], [0.21, 11.113, -9.274], [5.616, 5.833, -9.029], [5.478, 9.657, -8.871], [-1.928, 5.852, -8.773], [1.783, 13.501, -8.714], [1.924, 5.74, -8.76], [1.91, 1.874, -8.732], [-1.959, 9.568, -8.707], [2.111, 11.502, -7.522], [1.91, 7.721, -7.575], [5.696, 7.711, -7.555], [-1.923, 11.619, -7.524], [-1.874, 3.861, -7.495], [1.942, 3.821, -7.444], [-5.817, 7.697, -7.363], [-1.947, 7.7, -7.364], [-0.1, 0.009, -6.125], [0.012, 3.832, -6.11], [3.931, 11.555, -6.096], [-3.87, 7.681, -6.068], [-3.806, 11.539, -6.12], [3.808, 7.707, -6.158], [0.03, 7.691, -6.123], [0.059, 11.532, -6.162], [0.0, 1.923, -4.76], [0.0, 5.77, -4.76], [-3.846, 5.77, -4.76], [-3.846, 9.616, -4.76], [3.846, 5.77, -4.76], [3.846, 9.616, -4.76], [0.0, 9.616, -4.76], [0.0, 13.462, -4.76], [-5.77, 5.77, -3.4], [1.923, 1.923, -3.4], [-1.923, 1.923, -3.4], [-1.923, 5.77, -3.4], [-1.923, 9.616, -3.4], [5.77, 5.77, -3.4], [1.923, 5.77, -3.4], [1.923, 9.616, -3.4], [-5.77, 7.693, -2.04], [1.923, 3.846, -2.04], [-1.923, 3.846, -2.04], [-1.923, 7.693, -2.04], [-1.923, 11.539, -2.04], [5.77, 7.693, -2.04], [1.923, 7.693, -2.04], [1.923, 11.539, -2.04], [3.846, 11.539, -0.68], [-3.846, 7.693, -0.68], [0.0, 0.0, -0.68], [0.0, 3.846, -0.68], [0.0, 7.693, -0.68], [0.0, 11.539, -0.68], [3.846, 3.846, -0.68], [3.846, 7.693, -0.68], [-3.846, 5.77, 0.68], [-3.846, 9.616, 0.68], [0.0, 1.923, 0.68], [0.0, 5.77, 0.68], [0.0, 9.616, 0.68], [0.0, 13.462, 0.68], [3.846, 5.77, 0.68], [3.846, 9.616, 0.68], [-1.923, 1.923, 2.04], [-1.923, 5.77, 2.04], [1.923, 13.462, 2.04], [-5.77, 9.616, 2.04], [1.923, 5.77, 2.04], [1.923, 9.616, 2.04], [-1.923, 9.616, 2.04], [5.77, 5.77, 2.04], [-1.923, 3.846, 3.4], [-1.923, 7.693, 3.4], [-5.77, 7.693, 3.4], [1.923, 3.846, 3.4], [1.923, 7.693, 3.4], [1.923, 11.539, 3.4], [-1.923, 11.539, 3.4], [5.77, 7.693, 3.4], [0.0, 0.0, 4.76], [0.0, 3.846, 4.76], [-3.846, 3.846, 4.76], [-3.846, 7.693, 4.76], [3.846, 3.846, 4.76], [3.846, 7.693, 4.76], [0.0, 7.693, 4.76], [0.0, 11.539, 4.76], [0.031, 1.926, 6.144], [0.023, 5.762, 6.097], [-3.815, 5.767, 6.109], [-3.843, 9.623, 6.14], [3.822, 5.742, 6.13], [3.812, 9.63, 6.106], [-0.023, 9.626, 6.118], [-0.029, 13.455, 6.112], [5.739, 9.577, 7.416], [-1.872, 5.722, 7.469], [1.897, 5.739, 7.494], [1.891, 9.655, 7.47], [-5.764, 5.835, 7.42], [-1.92, 9.634, 7.498], [-1.953, 13.326, 7.508], [1.955, 1.966, 7.542], [5.675, 7.636, 8.736], [1.986, 7.706, 8.786], [-1.846, 7.683, 8.807], [-1.913, 3.728, 8.892], [1.976, 3.881, 8.948], [1.824, 11.478, 8.983], [-5.751, 7.743, 8.876], [-1.948, 11.398, 9.078], [0.016, 13.559, 9.465], [-3.842, 5.821, 9.377], [3.876, 4.742, 10.013], [0.128, 7.364, 10.122], [3.81, 10.858, 10.164], [3.812, 7.178, 10.181], [-0.024, 3.439, 10.259], [-0.328, 10.897, 10.858], [-1.215, 5.527, 10.932], [5.81, 8.876, 11.129], [-5.149, 7.64, 11.152], [1.618, 5.292, 11.44], [-2.06, 8.474, 11.405], [2.177, 9.078, 11.434], [-7.483, 7.271, 11.825], [-2.662, 11.239, 11.751], [1.855, 12.412, 11.697], [1.008, 1.99, 11.99], [-3.389, 6.115, 12.004], [-0.815, 12.881, 12.109], [4.408, 6.116, 12.2], [-4.376, 9.636, 12.292], [-3.342, 3.675, 12.325], [-0.973, 3.489, 12.373], [0.187, 7.53, 12.436], [-0.056, 10.302, 13.24], [4.399, 8.846, 13.434], [3.104, 4.168, 13.454], [-1.485, 5.783, 13.442], [-5.982, 7.259, 13.519], [6.335, 6.986, 13.721], [-3.481, 7.681, 13.826], [2.531, 10.714, 13.873], [-0.499, 1.52, 13.869], [-2.686, 9.969, 13.944], [1.202, 6.067, 14.038], [1.87, 8.367, 14.024], [0.537, 3.754, 14.091], [-2.076, 12.348, 14.022], [-4.301, 5.304, 14.032], [-0.806, 8.063, 14.896], [-2.337, 3.414, 14.866], [3.788, 6.541, 14.892], [-5.388, 9.603, 14.943], [0.666, 12.703, 14.845], [-7.39, 7.669, 15.632], [-1.201, 10.764, 15.673], [-2.72, 6.156, 15.694], [3.374, 9.244, 15.716], [1.93, 4.612, 15.798], [5.733, 8.417, 15.664], [-3.466, 11.479, 15.774], [-4.987, 6.914, 15.73], [1.103, 10.004, 15.693], [-0.393, 5.333, 15.721], [1.488, 7.301, 16.585], [-0.046, 2.652, 16.562], [-1.596, 13.457, 16.581], [-3.102, 8.826, 16.604], [2.999, 11.911, 16.514], [3.472, 5.377, 17.475], [-5.824, 8.426, 17.41], [0.325, 11.551, 17.42], [-1.192, 6.91, 17.433], [4.958, 9.986, 17.391], [4.198, 7.68, 17.415], [2.684, 3.042, 17.482], [1.084, 13.816, 17.394], [-0.446, 9.228, 17.428], [-1.965, 4.588, 17.416], [-3.893, 6.493, 18.259], [2.24, 9.621, 18.243], [0.74, 4.986, 18.24], [6.889, 8.044, 18.256], [-2.316, 11.164, 18.29], [4.985, 6.195, 19.13], [-4.272, 9.15, 19.089], [1.858, 12.312, 19.129], [0.336, 7.691, 19.09], [-1.202, 3.032, 19.06], [2.66, 6.947, 19.084], [1.112, 2.238, 19.065], [-0.397, 13.078, 19.171], [-1.961, 8.439, 19.115], [-3.505, 3.819, 19.081], [-1.578, 5.735, 19.952], [4.566, 8.847, 19.916], [3.06, 4.232, 19.946], [-6.228, 7.226, 19.965], [-0.012, 10.426, 20.003], [0.385, 3.818, 20.703], [6.534, 6.938, 20.927], [-2.766, 10.042, 20.783], [-4.264, 5.372, 20.834], [1.844, 8.472, 20.832], [1.126, 6.119, 20.766], [-0.417, 1.489, 20.811], [-1.981, 12.335, 20.846], [-3.504, 7.619, 20.859], [2.627, 10.687, 20.767], [0.705, 12.707, 21.875], [-0.833, 8.069, 21.633], [-2.29, 3.38, 21.595], [3.812, 6.6, 21.603], [-5.385, 9.528, 21.565]]}, "structure_relaxed_in_r2scan": {"lattice_angstrom": [[7.693, 7.693, 0.0], [-7.693, 7.693, 0.0], [2.666, 0.388, 36.281]], "species": ["Cu", "Cu", "Cu", "Cu", "Cu", "Cu", "Cu", "Cu", "Cu", "Cu", "Cu", "Cu", "Cu", "Cu", "Cu", "Cu", "Cu", "Cu", "Si", "Cu", "Cu", "Si", "Cu", "Cu", "Cu", "Cu", "Cu", "Zr", "Zr", "Zr", "Zr", "Zr", "Si", "Si", "Si", "Si", "Si", "Si", "Cu", "Si", "Zr", "Si", "Si", "Si", "Si", "Si", "Si", "Si", "Si", "Si", "Si", "Si", "Si", "Si", "Si", "Si", "Si", "Si", "Si", "Si", "Si", "Si", "Si", "Si", "Si", "Si", "Si", "Si", "Si", "Si", "Si", "Si", "Si", "Si", "Si", "Si", "Si", "Si", "Si", "Si", "Si", "Si", "Si", "Si", "Si", "Si", "Si", "Si", "Si", "Si", "Si", "Si", "Si", "Si", "Si", "Si", "Si", "Si", "Si", "Si", "Si", "Si", "Si", "Si", "Si", "Si", "Si", "Si", "Si", "Si", "Si", "Si", "Si", "Si", "Si", "Si", "Si", "Si", "Si", "Si", "Si", "Si", "Si", "Si", "Si", "Si", "Si", "Si", "Si", "Si", "Si", "Si", "Si", "Si", "Si", "Si", "Si", "Si", "Si", "Si", "Si", "Si", "Si", "Si", "Si", "Si", "Si", "Si", "Si", "Si", "Si", "Si", "Zr", "Zr", "Cu", "Si", "Si", "Si", "Si", "Si", "Cu", "Zr", "Cu", "Zr", "Zr", "Zr", "Si", "Cu", "Zr", "Cu", "Si", "Cu", "Cu", "Si", "Cu", "Cu", "Cu", "Cu", "Cu", "Cu", "Cu", "Cu", "Cu", "Cu", "Cu", "Cu", "Cu", "Cu", "Cu", "Cu", "Cu", "Cu", "Zr", "Zr", "Zr", "Zr", "Zr", "Cu", "Cu", "Cu", "Cu", "Cu", "Cu", "Cu", "Cu", "Cu", "Cu", "Cu", "Cu", "Cu", "Cu", "Cu", "Cu", "Cu", "Cu", "Cu", "Cu", "Cu", "Cu", "Cu", "Cu", "Cu", "Zr", "Zr", "Zr", "Zr", "Zr", "Cu", "Cu", "Cu", "Cu", "Cu", "Cu", "Cu", "Cu", "Cu", "Cu", "Cu", "Cu", "Cu", "Cu", "Cu", "Cu", "Cu", "Cu", "Cu", "Cu", "Cu", "Cu", "Cu", "Cu", "Cu", "Zr", "Zr", "Zr", "Zr", "Zr"], "cartesian_positions_angstrom": [[-3.871, 10.353, -13.872], [-0.712, 4.09, -13.895], [-2.986, 4.913, -13.844], [0.041, 14.049, -13.493], [3.036, 8.155, -13.674], [-1.61, 9.603, -13.639], [5.423, 7.428, -13.678], [1.628, 3.55, -13.541], [0.682, 8.75, -13.66], [-5.322, 5.684, -13.667], [0.473, 11.328, -13.429], [-5.833, 8.498, -13.246], [-1.291, 6.937, -13.21], [5.195, 10.031, -13.241], [3.183, 5.567, -12.868], [0.36, 5.336, -12.238], [-0.048, 2.421, -12.228], [-3.48, 8.738, -12.156], [3.65, 11.464, -12.102], [-3.544, 6.364, -12.053], [-2.127, 13.58, -11.881], [-0.984, 11.51, -11.757], [7.065, 7.875, -11.762], [1.838, 9.976, -11.845], [1.648, 7.368, -11.729], [-3.354, 11.372, -11.677], [1.558, 12.443, -11.511], [4.231, 8.49, -11.231], [-0.804, 8.79, -11.137], [-1.728, 3.964, -10.706], [-5.691, 7.644, -10.691], [1.76, 3.831, -10.617], [3.704, 5.886, -10.433], [-0.153, 13.645, -10.445], [-3.978, 5.456, -10.026], [0.044, 6.189, -10.158], [-0.128, 1.77, -10.036], [-3.796, 9.67, -10.112], [3.191, 10.77, -9.738], [1.772, 8.833, -9.738], [0.163, 11.148, -9.303], [5.653, 5.752, -8.971], [5.473, 9.634, -8.86], [-1.894, 5.844, -8.777], [1.747, 13.467, -8.741], [1.951, 5.768, -8.765], [1.904, 1.87, -8.721], [-1.978, 9.562, -8.716], [2.096, 11.49, -7.521], [1.913, 7.745, -7.58], [5.7, 7.67, -7.553], [-1.908, 11.568, -7.451], [-1.872, 3.834, -7.487], [1.94, 3.834, -7.456], [-5.811, 7.657, -7.38], [-1.959, 7.689, -7.372], [-0.092, 0.012, -6.13], [0.018, 3.833, -6.112], [3.921, 11.556, -6.104], [-3.876, 7.682, -6.07], [-3.826, 11.538, -6.11], [3.809, 7.704, -6.157], [0.027, 7.689, -6.132], [0.085, 11.522, -6.143], [0.0, 1.923, -4.76], [0.0, 5.77, -4.76], [-3.846, 5.77, -4.76], [-3.846, 9.616, -4.76], [3.846, 5.77, -4.76], [3.846, 9.616, -4.76], [0.0, 9.616, -4.76], [0.0, 13.462, -4.76], [-5.77, 5.77, -3.4], [1.923, 1.923, -3.4], [-1.923, 1.923, -3.4], [-1.923, 5.77, -3.4], [-1.923, 9.616, -3.4], [5.77, 5.77, -3.4], [1.923, 5.77, -3.4], [1.923, 9.616, -3.4], [-5.77, 7.693, -2.04], [1.923, 3.846, -2.04], [-1.923, 3.846, -2.04], [-1.923, 7.693, -2.04], [-1.923, 11.539, -2.04], [5.77, 7.693, -2.04], [1.923, 7.693, -2.04], [1.923, 11.539, -2.04], [3.846, 11.539, -0.68], [-3.846, 7.693, -0.68], [0.0, 0.0, -0.68], [0.0, 3.846, -0.68], [0.0, 7.693, -0.68], [0.0, 11.539, -0.68], [3.846, 3.846, -0.68], [3.846, 7.693, -0.68], [-3.846, 5.77, 0.68], [-3.846, 9.616, 0.68], [0.0, 1.923, 0.68], [0.0, 5.77, 0.68], [0.0, 9.616, 0.68], [0.0, 13.462, 0.68], [3.846, 5.77, 0.68], [3.846, 9.616, 0.68], [-1.923, 1.923, 2.04], [-1.923, 5.77, 2.04], [1.923, 13.462, 2.04], [-5.77, 9.616, 2.04], [1.923, 5.77, 2.04], [1.923, 9.616, 2.04], [-1.923, 9.616, 2.04], [5.77, 5.77, 2.04], [-1.923, 3.846, 3.4], [-1.923, 7.693, 3.4], [-5.77, 7.693, 3.4], [1.923, 3.846, 3.4], [1.923, 7.693, 3.4], [1.923, 11.539, 3.4], [-1.923, 11.539, 3.4], [5.77, 7.693, 3.4], [0.0, 0.0, 4.76], [0.0, 3.846, 4.76], [-3.846, 3.846, 4.76], [-3.846, 7.693, 4.76], [3.846, 3.846, 4.76], [3.846, 7.693, 4.76], [0.0, 7.693, 4.76], [0.0, 11.539, 4.76], [0.029, 1.93, 6.134], [0.033, 5.762, 6.088], [-3.822, 5.771, 6.096], [-3.846, 9.626, 6.151], [3.821, 5.742, 6.127], [3.799, 9.637, 6.1], [-0.03, 9.634, 6.128], [-0.056, 13.458, 6.116], [5.734, 9.611, 7.39], [-1.871, 5.77, 7.442], [1.899, 5.728, 7.491], [1.885, 9.69, 7.492], [-5.778, 5.82, 7.388], [-1.923, 9.665, 7.529], [-1.973, 13.374, 7.531], [1.941, 1.981, 7.548], [5.687, 7.697, 8.735], [2.001, 7.709, 8.75], [-1.816, 7.701, 8.814], [-1.929, 3.748, 8.866], [1.975, 3.889, 8.97], [1.85, 11.507, 9.024], [-5.738, 7.745, 8.844], [-1.961, 11.408, 9.154], [-0.002, 13.581, 9.425], [-3.858, 5.836, 9.322], [3.838, 4.74, 10.098], [0.164, 7.372, 10.114], [3.851, 10.865, 10.178], [3.826, 7.167, 10.149], [-0.056, 3.437, 10.232], [-0.223, 10.854, 10.775], [-1.232, 5.57, 10.921], [5.84, 8.824, 11.198], [-5.131, 7.643, 11.119], [1.538, 5.267, 11.474], [-2.084, 8.409, 11.422], [2.205, 9.064, 11.415], [-7.45, 7.192, 11.807], [-2.602, 11.191, 11.733], [1.903, 12.391, 11.702], [1.013, 1.926, 11.988], [-3.397, 6.068, 11.992], [-0.735, 12.775, 12.131], [4.43, 6.095, 12.175], [-4.376, 9.632, 12.291], [-3.316, 3.575, 12.379], [-0.929, 3.517, 12.355], [0.193, 7.532, 12.432], [-0.093, 10.328, 13.207], [4.392, 8.805, 13.462], [3.118, 4.154, 13.424], [-1.497, 5.768, 13.43], [-5.96, 7.249, 13.494], [6.335, 6.951, 13.68], [-3.472, 7.653, 13.834], [2.517, 10.686, 13.865], [-0.515, 1.511, 13.856], [-2.674, 9.929, 13.93], [1.194, 6.055, 14.039], [1.851, 8.35, 14.025], [0.547, 3.723, 14.105], [-2.069, 12.326, 14.014], [-4.281, 5.259, 14.042], [-0.81, 8.043, 14.921], [-2.308, 3.377, 14.913], [3.781, 6.512, 14.923], [-5.356, 9.584, 14.994], [0.686, 12.682, 14.884], [-7.383, 7.651, 15.619], [-1.214, 10.744, 15.672], [-2.722, 6.13, 15.706], [3.361, 9.231, 15.714], [1.929, 4.604, 15.796], [5.742, 8.384, 15.657], [-3.46, 11.47, 15.759], [-4.985, 6.884, 15.716], [1.097, 10.002, 15.679], [-0.394, 5.323, 15.716], [1.479, 7.283, 16.572], [-0.032, 2.638, 16.55], [-1.58, 13.45, 16.552], [-3.096, 8.799, 16.581], [3.027, 11.893, 16.531], [3.473, 5.361, 17.476], [-5.826, 8.404, 17.406], [0.317, 11.544, 17.424], [-1.193, 6.897, 17.443], [4.96, 9.961, 17.399], [4.202, 7.668, 17.41], [2.689, 3.037, 17.48], [1.085, 13.805, 17.407], [-0.443, 9.221, 17.423], [-1.962, 4.578, 17.426], [-3.901, 6.482, 18.252], [2.234, 9.617, 18.22], [0.738, 4.974, 18.239], [6.893, 8.025, 18.257], [-2.327, 11.158, 18.293], [4.993, 6.185, 19.123], [-4.276, 9.14, 19.075], [1.86, 12.299, 19.136], [0.342, 7.685, 19.084], [-1.194, 3.018, 19.052], [2.662, 6.945, 19.071], [1.109, 2.225, 19.052], [-0.399, 13.059, 19.188], [-1.968, 8.441, 19.103], [-3.509, 3.81, 19.074], [-1.574, 5.736, 19.966], [4.574, 8.834, 19.939], [3.06, 4.224, 19.949], [-6.21, 7.217, 19.974], [-0.01, 10.402, 19.981], [0.396, 3.808, 20.698], [6.528, 6.922, 20.935], [-2.808, 10.043, 20.79], [-4.263, 5.381, 20.834], [1.853, 8.477, 20.816], [1.152, 6.1, 20.753], [-0.433, 1.478, 20.794], [-2.021, 12.33, 20.86], [-3.505, 7.609, 20.857], [2.635, 10.675, 20.76], [0.709, 12.671, 21.809], [-0.826, 8.062, 21.576], [-2.28, 3.412, 21.557], [3.801, 6.586, 21.584], [-5.409, 9.5, 21.54]]}}], "notes_on_the_results": {"notes": ["in its cell the two crystals have mixed, so the interface isn't abrupt: the barrier there is that of the mixed layer found, and not of the contact's own crystal and face, and the interface energy includes the heat of that reaction, as far as this thin cell and short search let it go", "the search could add or remove atoms at the chemical potentials given, as if from a reservoir, and the interface energy includes what that gained; had the two crystals been their only source, with pure elements left over, the same cells would give 0.64 J/m², or less if those elements reacted in turn"]}, "run_times": ["structure search with the learned potential PET-MAD (257 atoms): 1,610 s on 16 vCPUs (AMD EPYC).", "r²SCAN relaxation in our DFT code (257 atoms): 254 s on 60 vCPUs (AMD EPYC).", "r²SCAN single point in our DFT code (257 atoms): 1,362 s on 60 vCPUs (AMD EPYC)."]}